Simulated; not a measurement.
{"formula": "FeV2O5", "space_group": "Cmcm", "property": "dielectric response", "method": {"name": "r²SCAN+U (U = 2.5 eV on Fe and 1 eV on V) finite displacements for the vibrations and the Born charges, by forces and Berry phases, and PBEsol+U (U = 3.5 eV on Fe and 2.4 eV on V) perturbation theory for the electronic permittivity, at 0 K, in its magnetic order and averaged over that order's domains", "program": "dft", "known_error": "In our tests on magnetic insulators, nearly all with a U, PBEsol's electronic permittivity on its own structures was typically 17% above the measured one (17 crystals, whose mean errors ran from 5 to 40%), and in CrN, where it stood in as it does here, both permittivities were about 35% above those of one measured film."}, "notes": ["The indices and the reflectance, at normal incidence, hold well below the gap and above the vibrations, and the polarisability is by Clausius and Mossotti's relation. A single permittivity is a mean over directions, and the single index and the reflectance follow from the mean electronic permittivity. The principal indices are listed lowest first, and the birefringence is their spread.", "Tensors have x along a and y in the plane of a and b, and a Born tensor is that of the atom at its site's listed position, with a row for each direction of the field. An element's sites are numbered in the structure's order.", "The listed frequencies are harmonic, at Γ and transverse, with each degenerate set given once, and a negative one is imaginary. Stability away from Γ wasn't calculated.", "The remaining notes are on the crystal's structure and ground state.", "In our tests on oxides, the gap in r²SCAN with a U missed measured ones by 0.5 eV on average, and was about as often too wide as too narrow.", "r²SCAN+U can choose the wrong magnetic order, or give one to a crystal that really has none."], "caution": "Some of these results are doubtful; see the notes after them.", "structure": {"cell": {"a": 3.667, "b": 9.763, "c": 10.008}, "sites": [["Fe", "4c", 0, 0.193, 0.25], ["V", "8f", 0, 0.1337, 0.5577], ["O", "4c", 0, 0.7681, 0.25], ["O", "8f", 0, 0.0488, 0.1133], ["O", "8f", 0, 0.3134, 0.067]], "relaxed_in": "r²SCAN+U (U = 2.5 eV on Fe and 1 eV on V)", "starting_structure": "a calculated one from the Open Quantum Materials Database"}, "values": {"static_permittivity": null, "electronic_permittivity": 12.4, "ionic_permittivity": null, "refractive_index": 3.52, "principal_refractive_indices": [3.03, 3.199, 4.205], "birefringence": 1.175, "reflectance_below_the_gap": 0.31, "electronic_polarisability_Å3_per_formula_unit": 16.9, "static_permittivity_tensor": null, "electronic_permittivity_tensor": [[9.18, 0, 0], [0, 17.7, 0], [0, 0, 10.2]], "born_charges_e": [{"site": "Fe", "mean": 4.78, "tensor": [[3.59, 0, 0], [0, 5.37, 0], [0, 0, 5.39]]}, {"site": "V", "mean": 3.45, "tensor": [[5.38, 0, 0], [0, 2.56, -2.4], [0, -0.09, 2.39]]}, {"site": "O1", "mean": -2.93, "tensor": [[-3.17, 0, 0], [0, -1.93, 0], [0, 0, -3.7]]}, {"site": "O2", "mean": -0.73, "tensor": [[-0.87, 0, 0], [0, 0.4, -2.44], [0, -2.24, -1.73]]}, {"site": "O3", "mean": -3.64, "tensor": [[-4.73, 0, 0], [0, -4.68, -0.87], [0, 1.4, -1.5]]}], "infrared_active_frequencies_cm-1": [-69, 146, 186, 197, 206, 267, 296, 344, 344, 365, 406, 416, 451, 463, 470, 591, 605, 706], "permittivity_that_each_adds": null, "other_optical_frequencies_cm-1": [124, 140, 172, 198, 211, 219, 230, 234, 250, 259, 280, 339, 347, 358, 404, 422, 433, 446, 460, 510, 511, 514, 545, 609, 640, 709, 733], "highest_polar_longitudinal_frequency_cm-1": 718}, "ground_state": {"method": "r²SCAN+U", "program": "dft", "energy_above_hull_meV_per_atom": 25, "magnetic_order": "antiferromagnetic"}, "notes_on_the_results": {"notes": ["Perturbation theory here doesn't take r²SCAN with spin, so the electronic permittivity is PBEsol+U's, on the same structure. HSE06 gave no electronic permittivity. The electrons, or their response, did not reach self-consistency. So PBEsol stood in for HSE06, with a U of 3.5 eV on Fe and 2.4 eV on V. In our tests PBEsol+U's value was 8 to 34% above HSE06's in seven magnets, and 81% in one with a narrow gap, so it doesn't compare well with another crystal's in HSE06.", "The static permittivity is too unsure to count as a result. A vibration at Γ is imaginary, at 69i cm⁻¹, so in r²SCAN+U the crystal would distort, unless zero-point motion or heat holds it. The ions' response holds only at a minimum. Moving the atoms along the vibration at 69i cm⁻¹ would lower the space group to Cmc2_1. From the electrons and the real vibrations alone, the static permittivity would be 22.2 along a, 85.7 along b and 26.7 along c, with a mean of 44.8. That leaves out a polar vibration that came out imaginary or at zero, so a real crystal's value may be far higher for a field along that vibration's dipole.", "The lowest optical vibration's kinetic energy is 74% O and 24% V, and the highest one's 97% O.", "By site, the lowest vibration's kinetic energy is 60% O3 and 24% V.", "With so narrow a gap the electronic permittivity can be far off.", "Whether it has a gap depends on its magnetic state, since it is a metal in at least one other that was tried.", "The structure's symmetry forbids piezoelectricity.", "A comparison in PBEsol, with a U of 3.5 eV on Fe and 2.4 eV on V, on the crystal relaxed again, gave no result. One of its runs stopped before its end. That relaxation, and any run in PBEsol with phonons or Berry phases, count in this record's times, but not in its values."]}, "run_times": {"this_property": ["r²SCAN+U finite-difference Γ-point phonons with their ground state (32 atoms, 120 k-points, spin-polarised): 73 min on 16 vCPUs (Intel Xeon).", "r²SCAN+U single point with Berry-phase polarisation, 27 runs (32 atoms, 140 k-points, spin-polarised): 33 s to 4.6 min each on 16 vCPUs, summing to 54 min.", "HSE06 single point (32 atoms, 36 k-points, spin-polarised): 15 min on 16 vCPUs (Intel Xeon).", "HSE06 DFPT permittivity and Born charges with their ground state, stopped by an error, 2 runs (32 atoms, 36 k-points, spin-polarised): 66 min to 2.2 h each on 32 vCPUs (Intel Xeon).", "PBEsol+U single point, 2 runs (32 atoms, 36 k-points, spin-polarised): 24 to 25 s each on 4 vCPUs (Intel Xeon).", "PBEsol+U single point, 3 runs (32 atoms, spin-polarised): from 22 s (160 k-points) to 40 s (120 k-points) on 16 vCPUs (Intel Xeon), summing to 93 s.", "PBEsol+U search for the lowest filling of the orbitals (32 atoms, 8 k-points, spin-polarised, light settings): 5.3 min on 4 vCPUs (Intel Xeon).", "PBEsol+U single point with band energies, 4 runs (32 atoms, 120 k-points, spin-polarised): from 14 s (bands at 19 k-points) to 72 s (bands at 108 k-points) on 16 vCPUs, summing to 2.7 min.", "PBEsol+U DFPT permittivity and Born charges with their ground state (32 atoms, 120 k-points, further k-points of its own for the field's response, spin-polarised): 6.4 min on 16 vCPUs (AMD EPYC).", "PBEsol+U relaxation (32 atoms, 60 k-points, spin-polarised, 6 steps): 32 s on 16 vCPUs (Intel Xeon).", "PBEsol+U DFPT Γ-point phonons, permittivity and Born charges with their ground state, unfinished (32 atoms, 120 k-points, spin-polarised): 1.7 h on 32 vCPUs (Intel Xeon).", "Together these used 199 vCPU-hours."]}}